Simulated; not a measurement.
{"formula": "Pd3Bi", "space_group": "P6_3/mmc", "property": "Bader charges", "method": {"name": "r²SCAN, with Bader's analysis of the density", "program": "our DFT code", "known_error": "In our tests on over 100 crystals, our DFT code's and VASP's mean charges of an element differed by 0.01 e in the median, and by about 0.3 e at most, in perchlorates, where our DFT code's match a calculation with all the electrons."}, "notes": ["A Bader charge is not an oxidation state: in a salt it's usually smaller, and in an alloy it also counts how the atoms share the space.", "Our own script averages the atoms' charges, and gives any maximum of the density on a bond between two like atoms of a non-metal or metalloid to those atoms.", "Electrons between the atoms, as in an electride, count as an atom's unless the density has a maximum there.", "The values leave out spin–orbit coupling."], "caution": "The crystal's structure or ground state is in some doubt; see the notes after the results.", "structure": {"cell": {"a": 5.791, "c": 4.758}, "sites": [["Pd", "6h", 0.8363, 0.6726, 0.25], ["Bi", "2c", "1/3", "2/3", 0.25]], "relaxed_in": "r²SCAN", "starting_structure": "a calculated one from the Alexandria database"}, "values": {"mean_charges_e": {"Pd": -0.21, "Bi": 0.63}, "mean_basin_volumes_Å3": {"Pd": 16.7, "Bi": 19.1}}, "ground_state": {"method": "r²SCAN", "program": "our DFT code", "energy_above_hull_meV_per_atom": 28, "magnetic_order": "none"}, "notes_on_the_results": {"notes": ["The remaining notes are on the crystal's structure and ground state.", "The crystal lies 28 meV per atom above another structure of this formula, one from the Materials Project in space group Pmma."]}, "run_times": {"this_property": ["Our DFT code, r²SCAN single point with Bader charges (8 atoms, 891 k-points): 30 s on 4 vCPUs (Intel Xeon)."]}}